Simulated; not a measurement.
{"formula": "PdAg2Zn3", "space_group": "Cmmm", "property": "plasma frequency and Fermi velocity", "method": {"name": "r²SCAN", "program": "The DFT code and BoltzTraP2 26.3.1", "known_error": "In our tests on 28 metals, its plasma frequencies missed the measured ones by 13% in the median and were mostly too high, most of all in the magnets Fe and FeSn, at 1.7 and 2.6 times the measured."}, "notes": ["BoltzTraP2 interpolated the bands from 9936 irreducible k-points. The sums over the Fermi surface are at 300 K, without spin–orbit coupling. The plasma frequency is Drude's, unscreened. All electrons are taken to have one mean free path λ, which isn't calculated. Correlations that make electrons heavier are left out."], "structure": {"cell": {"a": 4.371, "b": 13.15, "c": 6.256}, "sites": [["Pd", "4i", 0, 0.3386, 0], ["Ag", "2a", 0, 0, 0], ["Ag", "2d", 0, 0, 0.5], ["Ag", "4j", 0, 0.3352, 0.5], ["Zn", "4l", 0, 0.5, 0.245], ["Zn", "8n", 0, 0.1727, 0.2354]], "relaxed_in": "r²SCAN", "starting_structure": "a calculated one from the Alexandria database"}, "values": {"plasma_frequency_eV": 8.53, "rms_fermi_velocity_1e5_m_per_s": 12.2, "resistivity_times_mean_free_path_1e-16_ohm_m2": 8.4, "lowest_plasma_frequency_eV": 8.46, "highest_plasma_frequency_eV": 8.59, "resistivity_times_mean_free_path_along_best_axis_1e-16_ohm_m2": 8.33, "resistivity_times_mean_free_path_along_worst_axis_1e-16_ohm_m2": 8.52}, "ground_state": {"method": "r²SCAN", "program": "dft", "energy_above_hull_meV_per_atom": 36, "magnetic_order": "none"}, "notes_on_the_results": {"notes": ["The plasma frequency is 8.59 eV along c, 8.54 along a and 8.46 along b, with a root mean square of 8.53. On their own k-mesh, these sums have 0.28 states per eV and atom at the Fermi level.", "The resistivity times λ is 8.33 × 10⁻¹⁶ Ω m² along a, 8.36 along c and 8.52 along b, with a harmonic mean of 8.40."]}, "run_times": {"this_property": ["r²SCAN single point with band energies, 24 runs (12 atoms, 270 k-points): from 11 s (bands at 88 k-points) to 52 s (bands at 883 k-points) on 16 vCPUs, summing to 12 min.", "BoltzTraP2, band interpolation and Boltzmann transport, 4 runs (12 atoms, 8 bands): from 15 s (204 irreducible k-points) to 26 s (1,296 irreducible k-points) on 4 vCPUs (Intel Xeon), summing to 85 s.", "BoltzTraP2, band interpolation and Boltzmann transport, 2 runs (12 atoms, 8 bands): 57 s (3,531 irreducible k-points) and 5.5 min (9,936 irreducible k-points) on 32 vCPUs (Intel Xeon).", "Together these used 6.9 vCPU-hours."]}}